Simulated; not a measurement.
{"formula": "VNi2Pt", "space_group": "I-4m2", "property": "magnetic ground state among collinear orders", "method": {"name": "r²SCAN", "program": "dft", "known_error": "On metals of V to Ni other than oxides and halides in our tests, it told rightly whether a magnet has a net moment or is an antiferromagnet in 82 of 96, made strong magnets' net moments 14% too large on average, and gave moments to 13 of 22 that have no magnetic order. Its competing phases and elements may have used any of our builds. Put on one zero, their energies agreed within 0.13 meV per atom in nine of ten, but about one magnetic run in fifty ended in another state."}, "notes": ["The moments are spins alone, and a site's is that within a sphere whose radius is about 0.4 of its atom's shortest bond.", "A label such as Ni1 counts that element's sites, in the structure's order.", "The values with spin–orbit coupling rest on a further run, with no atom moved and the spins started along c. All the others leave it out.", "Plain r²SCAN's moments in the antiferromagnetic metals that we tested were about right where the measured ones are large, but 1 to 2 μB too high where those are about 2 μB or less. Plain r²SCAN also gives moments, small or large, to many metals that have no magnetic order."], "caution": "Some of these results are doubtful; see the notes after them.", "structure": {"cell": {"a": 3.623, "c": 7.438}, "sites": [["V", "2a", 0, 0, 0], ["Ni", "2b", 0, 0, 0.5], ["Ni", "2c", 0, 0.5, 0.25], ["Pt", "2d", 0, 0.5, 0.75]], "relaxed_in": "r²SCAN", "starting_structure": "a calculated one from the Alexandria database"}, "values": {"magnetic_order": "antiferromagnetic", "kind_of_order_is_decided_in_this_method": true, "net_moment_μB_per_formula_unit": 0.0, "site_moments_μB": {"V": [0.63, -0.63], "Ni1": [0.14, -0.14]}, "with_spin_orbit": {"sizes_of_spin_moments_μB": {"V": 0.56}}, "without_it_on_the_same_k_points": {"sizes_of_spin_moments_μB": {"V": 0.58}}, "list_of_orders": [{"order": "the ground state's order (spins opposed in all of the V–V pairs at 3.63 Å, half at 4.50 Å and none at 7.41 Å)", "energy_meV_per_magnetic_atom": -5.9}, {"order": "spins opposed in all of the V–V pairs at 3.63 Å, half at 4.50 Å and all at 7.41 Å (0.4 μB on V)", "energy_meV_per_magnetic_atom": -1.1}, {"order": "no moments", "energy_meV_per_magnetic_atom": 0}]}, "ground_state": {"method": "r²SCAN", "program": "dft", "energy_above_hull_meV_per_atom": 0}, "notes_on_the_results": {"notes": ["By their coarse meshes of k-points, the list's energies can be several meV off.", "Spins are opposed in all of the V–V pairs at 3.62 Å and in half at 4.52 Å. The spins form alternating (110) layers, 2.6 Å apart. Only some starts reach its moments, and DFT often gives such a metal moments that the real one lacks, so this one's may not be real.", "This is the lowest state found from eight collinear starts. The list's distances and energies, per V, are from rougher runs with fewer k-points, on the structure relaxed from parallel spins. With the two compared states relaxed and with the full k-points, this state lies 7.0 meV per V below the state without moments."]}}